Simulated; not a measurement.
{"formula": "In2Mo3O12", "space_group": "Pbcn", "property": "relaxed structure and formation energy", "method": {"name": "r²SCAN", "program": "dft", "known_error": "On oxides and halides in our tests, it missed measured formation enthalpies by 0.07 eV per atom and volumes by 1% on average. Its competing phases and elements may have used one too. Put on one zero, their energies agreed within 0.13 meV per atom in nine of ten, but about one magnetic run in fifty ended in another state."}, "notes": ["A learned potential took the relaxation's first steps, and DFT finished it. No distortion of lower symmetry was looked for, except any that an order of spins or orbitals brings, so the crystal may be unstable against one.", "The hull is built from a list of measured and predicted phases of these elements, in the same method. Most of those were relaxed by a learned potential and then loosely by DFT, which in a few left the potential's cell as it was.", "In our tests the cohesive energies of 22 transition metals missed by 0.4 eV per atom on average, and a compound carries its elements' errors in proportion.", "A label such as Mo1 counts that element's sites, in the structure's order.", "The formation energy is relative to tetragonal In, bcc Mo and O₂ molecules.", "In a wide-gap oxide of Ti, V, Nb, Ta, Mo or W, the gap in r²SCAN is typically 0 to 15% below the measured edge of absorption, by our tests."], "values": {"formation_energy_eV_per_atom": -2.043, "energy_above_hull_meV_per_atom": 0, "cohesive_energy_eV_per_atom": 5.32, "band_gap_eV": 4.44, "gap_is_direct": false, "least_direct_gap_eV": 4.46, "density_g_per_cm3": 3.74, "volume_Å3_per_atom": 18.54, "magnetic_order": "none", "dimensions_of_bonding": 3, "is_polar": false, "nearest_neighbours_Å": {"Mo–O": 1.76, "In–O": 2.12}, "neighbours": {"In": "6 O at 2.12 to 2.15 Å [InO₆ octahedron]", "Mo1 and Mo2": "4 O at 1.76 Å [MoO₄ tetrahedron]", "O1, O2, O3, O4, O5 and O6": "1 Mo at 1.76 Å and 1 In at 2.12 to 2.15 Å (Mo–O–In 139 to 177°)"}, "shortest_distances_of_other_pairs_Å": {"In–Mo": 3.66}, "lowest_mixture_of_other_formulas": [{"formula": "MoO3", "space_group": "P2_1/c", "share_of_atoms": 0.706, "formation_energy_eV_per_atom": -2.069, "structure_is_from": "the Materials Project"}, {"formula": "In2O3", "space_group": "Ia-3", "share_of_atoms": 0.294, "formation_energy_eV_per_atom": -1.851, "structure_is_from": "the Materials Project"}], "energy_above_that_mixture_meV_per_atom": -38}, "structure": {"cell": {"a": 13.344, "b": 9.674, "c": 9.767}, "sites": [["In", "8d", 0.1193, 0.2492, 0.0373], ["Mo", "4c", 0, 0.9751, 0.25], ["Mo", "8d", 0.1456, 0.3998, 0.3789], ["O", "8d", 0.028, 0.3271, 0.4162], ["O", "8d", 0.0564, 0.1285, 0.8763], ["O", "8d", 0.0926, 0.0811, 0.1754], ["O", "8d", 0.141, 0.4198, 0.9033], ["O", "8d", 0.1755, 0.3666, 0.206], ["O", "8d", 0.2363, 0.3264, 0.4879]], "relaxed_in": "r²SCAN", "before_relaxation": {"source": "a calculated one from the Materials Cloud three-dimensional crystals database, as copied in the data set Massive Atomic Diversity", "space_group": "Pbcn", "cell": {"a": 13.445, "b": 9.684, "c": 9.795}, "sites": [["In", "8d", 0.1185, 0.2494, 0.036], ["Mo", "4c", 0, 0.9745, 0.25], ["Mo", "8d", 0.1452, 0.3969, 0.3805], ["O", "8d", 0.0293, 0.3232, 0.4206], ["O", "8d", 0.059, 0.1296, 0.8731], ["O", "8d", 0.0906, 0.0801, 0.1715], ["O", "8d", 0.1401, 0.4227, 0.9058], ["O", "8d", 0.1721, 0.3651, 0.2067], ["O", "8d", 0.2373, 0.3235, 0.4864]]}}, "notes_on_the_results": {"notes": ["Through its 6 O, In shares corners with 6 Mo. Through its 4 O, each Mo shares corners with 4 In.", "The MoO₃ in the mixture lies 28 meV per atom below a measured form, which is in space group Pnma (COD 9014987).", "Another structure of this formula, one from the Materials Project in space group P2_1/c, is level with the crystal, and its volume is about 2% smaller.", "No moments survive from a start with parallel spins.", "The band gap is indirect, from Γ to a point near k = (0, 0.38, 0). At their nearest, the two edges' k-points lie 0.25 Å⁻¹ apart. The least direct gap lies at Γ. Here k is in the reciprocal axes of the conventional cell."]}, "run_times": {"relaxation_and_ground_state": ["The learned potential PET-MAD, first guess at the structure, which DFT may not use (68 atoms): 29 s on 4 vCPUs (AMD EPYC).", "r²SCAN single point, 2 runs (68 atoms): 28 s (36 k-points) and 30 s (8 k-points, spin-polarised) on 16 vCPUs (AMD EPYC).", "r²SCAN relaxation (68 atoms, 8 k-points, 5 steps): 33 s on 16 vCPUs (AMD EPYC).", "r²SCAN single point with band energies, 2 runs (68 atoms, 8 k-points): 26 s (bands at 13 k-points) and 62 s (bands at 53 k-points) on 16 vCPUs (AMD EPYC).", "Together these used 50 vCPU-minutes."]}}